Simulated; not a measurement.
{"formula": "NiAgZn2", "space_group": "P4/mmm", "property": "Bader charges", "method": {"name": "r²SCAN, with Bader's analysis of the density", "program": "our DFT code", "known_error": "In our tests on over 100 crystals, our DFT code's and VASP's mean charges of an element differed by 0.01 e in the median, and by about 0.3 e at most, in perchlorates, where our DFT code's match a calculation with all the electrons."}, "notes": ["A Bader charge is not an oxidation state: in a salt it's usually smaller, and in an alloy it also counts how the atoms share the space.", "Our own script averages the atoms' charges, and gives any maximum of the density on a bond between two like atoms of a non-metal or metalloid to those atoms.", "Electrons between the atoms, as in an electride, count as an atom's unless the density has a maximum there."], "caution": "The crystal's structure or ground state is in some doubt; see the notes after the results.", "values": {"mean_charges_e": {"Ni": -0.28, "Ag": -0.21, "Zn": 0.24}, "mean_basin_volumes_Å3": {"Ni": 12.6, "Ag": 17.1, "Zn": 12.3}}, "structure": {"cell": {"a": 2.793, "c": 6.961}, "sites": [["Ni", "1a", 0, 0, 0], ["Ag", "1b", 0, 0, 0.5], ["Zn", "2h", 0.5, 0.5, 0.216]], "relaxed_in": "r²SCAN", "starting_structure": "a calculated one from the Alexandria database"}, "ground_state": {"method": "r²SCAN", "program": "our DFT code", "energy_above_hull_meV_per_atom": 31, "magnetic_order": "ferromagnetic", "kind_of_order_is_decided_in_this_method": false}, "notes_on_the_results": {"notes": ["The remaining notes are on the crystal's structure and ground state.", "The magnetic order is undecided, since the lowest states are too close to rank with confidence. DFT often gives a metal weak moments that the real one lacks, so this one's may not be real."]}, "run_times": {"this_property": ["Our DFT code, r²SCAN single point with Bader charges (4 atoms, 3,888 k-points, spin-polarised): 70 s on 4 vCPUs (AMD EPYC)."]}}